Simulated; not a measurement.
{"formula": "BaMgIrGa2", "space_group": "P4/mmm", "property": "Mössbauer parameters", "of": {"nucleus": "193Ir"}, "method": {"name": "r²SCAN", "program": "dft", "known_error": "These runs use the DFT code's usual PAW data, as the ground state did."}, "notes": ["The hyperfine field rests on the calculated magnetic order, leaves out its orbital and dipolar parts, which can be as large, and isn't given as a value. It has hardly been tested at this nucleus, and may be several times off.", "Spin–orbit coupling is left out, which can move the gradients at and beside Ir. In our tests it moved some heavy elements' by next to nothing, and Bi's in Bi₂Se₃ by over half.", "The gradients are those of the magnetic state, whose order, uneven filling of the orbitals or slight distortion can give a site a gradient or an asymmetry that the structure's symmetry forbids.", "The line was fitted to shifts from −2.26 to +0.26 mm/s, so one outside that range may be further off."], "caution": "The crystal's structure or ground state is in some doubt; see the notes after the results.", "structure": {"cell": {"a": 4.85, "c": 5.033}, "sites": [["Ba", "1a", 0, 0, 0], ["Mg", "1c", 0.5, 0.5, 0], ["Ir", "1d", 0.5, 0.5, 0.5], ["Ga", "2e", 0, 0.5, 0.5]], "relaxed_in": "r²SCAN", "starting_structure": "a calculated one from the Open Quantum Materials Database"}, "values": {"sites": {"Ir": {"isomer_shift_mm_per_s": 0.38, "quadrupole_splitting_mm_per_s": 0.92, "Vzz_1e21_V_per_m2": 5.97, "asymmetry": 0, "Vzz_axis": "along c (towards a neighbouring Mg)", "contact_hyperfine_field_T": null}}}, "ground_state": {"method": "r²SCAN", "program": "dft", "energy_above_hull_meV_per_atom": 1, "magnetic_order": "ferromagnetic"}, "notes_on_the_results": {"notes": ["The parameters are for atoms at rest. Velocities are for the γ ray of 73 keV. The splitting has the sign of eQVzz, for the ground level's tabulated quadrupole moment Q of +751 mb (Stone, IAEA, INDC(NDS)-0833, 2021).", "At Ir the calculation gives a contact hyperfine field of −2.7 T, counted as positive along the crystal's net spin moment.", "By Löwdin's projections in the DFT code, Ir's d orbitals hold 8.24 electrons, and dxy + dx²−y² − (dxz + dyz)/2 − dz² is −0.33, with z along the axis of Vzz. These counts move charge from anions to cations, so they compare only between sites with like neighbours, and to about 0.03 electron. A positive imbalance makes Vzz more positive, but uneven p orbitals, which aren't counted, often outweigh it.", "The isomer shift is against Ir metal, from the density at the nucleus by a straight line that is fitted to the measured shifts of 7 sites. So few sites make the known error itself unsure, and five of them are complex ions, which we calculated in salts of our own choice.", "The remaining notes are on the crystal's structure and ground state.", "DFT often gives a metal weak moments that the real one lacks, so this one's may not be real.", "We don't give the band gap with spin–orbit coupling, which is in doubt."]}, "run_times": {"this_property": ["r²SCAN single point with electric field gradients (5 atoms, 3,168 k-points, spin-polarised): 2.5 min on 4 vCPUs (Intel Xeon).", "r²SCAN single point with electric field gradients on a coarser k-mesh as a check (5 atoms, 1,568 k-points, spin-polarised): 54 s on 4 vCPUs (Intel Xeon).", "r²SCAN single point (5 atoms, 686 k-points, spin-polarised): 52 s on 4 vCPUs (AMD EPYC).", "Together these used 17 vCPU-minutes."]}}